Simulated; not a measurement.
{"fragment": "SiCl4", "formula": "SiCl4", "face": "PtSi(011)", "about": "Part of a network of reactions for the thermal atomic layer deposition of PtSi on itself. The slab was cut from the crystal at rev-vdW-DF2's lattice (a = 5.657, b = 3.626, c = 5.967 Å), and is 8.2 Å thick, with its lowest 50% of atoms held and Si outermost. In rev-vdW-DF2 it had the lowest surface energy of 37 endings of 9 low-index faces that aren't polar, each in its smallest cell, at chemical potentials midway between those of the film's equilibria with its two neighbouring solids. In rev-vdW-DF2's tests of this slab with Cl, CO and an adatom, a finer k-mesh than the energies' moved an energy of adsorption by up to 0.02 eV (1.4%), and more held layers by 0.11 eV (9.7%), where the percentages are of those energies' mean size.", "method": "Plane-wave PAW DFT. rev-vdW-DF2 made the structures and vibrations, from starts that learned potentials proposed, and r²SCAN+rVV10, optB88-vdW and RPBE are single points on those structures. optB88-vdW is close kin to rev-vdW-DF2, so their agreement shows little, and RPBE has no dispersion, so it binds large fragments too weakly. A star marks what is adsorbed. Each fragment is alone in its cell on a clean face, where a film that grows is crowded and rough. Energies are electronic, with no zero-point energy unless they say so. The slab is Pt48Si48, with its lowest 48 atoms held, in a cell of 1.58 nm² by 27.5 Å, with a dipole correction. Its k-mesh is 2×2 shifted for structures and 2×2 shifted for energies, which are extrapolated from a Gaussian smearing of 0.2 eV. Each energy had a search for lower electronic states. rev-vdW-DF2's also tested for a magnet, and the other methods have spin only where it found one. Free molecules and solids were relaxed in rev-vdW-DF2 too, in cells and meshes of their own, and each method has one cutoff for them and the slab. Atoms count as bonded within 1.22 times the sum of their covalent radii plus 0.1 Å, and hollows of different stacking aren't told apart. Wavenumbers are with the slab held still, so by the reduced mass the stretch of a bond to one of its atoms is too low, by up to about half where that atom is much the lighter.", "search": "The learned potential PET-MAD relaxed 112 starts, which were made by bringing the free molecule down onto the face, so a form that lies behind a barrier isn't among them. It then tried 96 changes to the lowest. Another learned potential relaxed 144 more starts. DFT relaxed 5 of the proposed structures.", "known_errors": ["Against 9 binding energies of H, O and small molecules on Ru, Rh and Ir, derived from measurements, the mean absolute error was 0.33 eV (29% of the mean size) in rev-vdW-DF2, 0.49 (43%) in r²SCAN+rVV10, 0.33 (29%) in optB88-vdW and 0.29 (25%) in RPBE. In rev-vdW-DF2, all of them were too strong. RPBE's error is mostly that of NH₃ and two alkanes, which it binds too weakly or not at all. In rev-vdW-DF2, 7 differences between them of over 0.2 eV (0.61 on average) were 25% off, and 100% had the right sign. So rev-vdW-DF2 missed our pass mark (0.2 eV and 25%, with differences under 50% off and 85% right in sign). Trends between faces are barely tested. No measured case had a halogen, a precursor or a large ligand, or was on Mo or a compound.", "A random 75 early fragments were searched again, about three times as hard and from another seed. In rev-vdW-DF2 that found a state over 0.1 eV lower (3% of a mean formation energy) in 6 of them, by at most 0.8 eV. The larger ones among them had had about 50 to 65 starts on PET-MAD, where later ones have 112."], "adsorption_energy_eV": {"reaction": "SiCl4(g) → SiCl4*", "rev-vdW-DF2": -0.39, "r²SCAN+rVV10": -0.44, "optB88-vdW": -0.51, "RPBE": 0.24, "range": "0.75 eV, 190% of their mean size (0.12 eV without RPBE)", "signs": "differ, but only by RPBE's"}, "formation_energy_eV": {"reaction": "4 HCl(g) + SiH4(g) → SiCl4* + 4 H2(g)", "rev-vdW-DF2": -3.54, "r²SCAN+rVV10": -3.76, "optB88-vdW": -3.77, "RPBE": -2.51, "range": "1.26 eV, 37% of their mean size (0.23 eV without RPBE)", "signs": "agree"}, "desorption": {"about": "Whole, by detailed balance with an ideal gas, assuming that every collision sticks with no barrier, on 15 sites a nm². It may react sooner. The adsorbate's atoms vibrate harmonically on a rigid slab, with imaginary modes and those under 50 cm⁻¹ raised to that, which understates the entropy of what is loosely bound.", "°C": [200, 300, 400], "rev-vdW-DF2_zero_point_change_on_adsorbing_eV": 0.02, "free_energy_of_adsorption_at_10_Pa_eV": {"rev-vdW-DF2": [0.79, 1.02, 1.24], "r²SCAN+rVV10": [0.74, 0.96, 1.19], "optB88-vdW": [0.66, 0.89, 1.12]}, "log10_rate_constant_per_s": {"rev-vdW-DF2": [12.2, 12.7, 13.0], "r²SCAN+rVV10": [11.6, 12.2, 12.6], "optB88-vdW": [10.9, 11.6, 12.1], "range": [1.3, 1.1, 0.9]}, "unbound_at_this_structure_or_too_weakly_bound_for_a_rate_in": ["RPBE"]}, "in_rev-vdW-DF2": {"bonded": "no bond to the slab", "bonds_to_the_slab_Å": "none, and the nearest contact is 3.77 Å", "own_bonds_Å": {"Cl1–Si2": 2.04, "Si2–Cl3": 2.03, "Si2–Cl4": 2.04, "Si2–Cl5": 2.04}, "bader_charge_e": -0.04, "bader_charges_e": {"Cl1": -0.73, "Si2": 2.87, "Cl3": -0.72, "Cl4": -0.73, "Cl5": -0.73}, "work_function_eV": {"clean": 5.07, "with_it": 4.98}, "largest_move_of_a_slab_atom_Å": 0.01, "wavenumbers_cm-1": "7 17 23 29 30 34 139 139 205 206 207 394 577 579 592", "structure_Å": "Cl1 0.00 0.00 2.76; Si2 -1.36 -1.27 3.60; Cl3 -0.96 -1.46 5.59; Cl4 -3.23 -0.50 3.35; Cl5 -1.25 -3.09 2.70"}, "run_times": ["a search for a fragment's poses with the learned potential PET-MAD (101 atoms): 627 s on 16 vCPUs (Intel Xeon).", "relaxations with a learned potential, and not DFT (101 atoms): 15 s on one shared H100.", "rev-vdW-DF2 relaxation of a slab, 6 runs (96 to 101 atoms): 43 to 490 s each on 16 vCPUs (AMD EPYC, Intel Xeon).", "rev-vdW-DF2 single point on a slab, with a search for lower electronic states, 3 runs (96 to 101 atoms): 36 to 1,302 s each on 16 vCPUs (AMD EPYC, Intel Xeon).", "r²SCAN+rVV10 single point on a slab, with a search for lower electronic states, 2 runs (96 to 101 atoms): 139 to 307 s each on 16 vCPUs (AMD EPYC, Intel Xeon).", "optB88-vdW single point on a slab, with a search for lower electronic states, 2 runs (96 to 101 atoms): 39 to 40 s each on 16 vCPUs (AMD EPYC).", "RPBE single point on a slab, with a search for lower electronic states, 2 runs (96 to 101 atoms): 25 to 64 s each on 16 vCPUs (AMD EPYC, Intel Xeon).", "rev-vdW-DF2 force constants of an adsorbate by finite differences in the DFT code (101 atoms): 933 s on 16 vCPUs (Intel Xeon)."]}